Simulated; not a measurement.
{"material": "monolayer α-In₂Se₃ (tetrahedral In down) on Fe(110)", "family": "contacts to monolayer semiconductors", "design": {"channel": "tetra-down-In2Se3", "contact": "Fe", "face": null}, "method": "r²SCAN+rVV10 with PAW at 420 eV and 0.1 eV of Gaussian smearing relaxes one sheet on a slab at least 6.5 Å thick, from a structure that the learned potential PET-MAD has chosen and relaxed. A metal's values are the mean of two thicknesses. The free sheet's band edges are HSE06's, with spin–orbit shifts from r²SCAN in VASP.", "check_against_measurements": {"summary": "Against published spectra of 18 monolayers on clean conductors (such as those of Bruix et al.), hole barriers were 0.20 eV off (root mean square, and 0.64 at worst), and the change from one channel to another 0.13 eV off, while three monolayer transistors' electron barriers (Xing et al. and Liu et al.) were 0.16 to 0.63 eV under the calculated ones. The change from one contact to another is much less sure: in those spectra it was 0.23 eV off, no better than predicting no change (0.20), and in devices, mostly of thicker flakes that were calculated as one sheet, it was 0.34 eV off against 0.42, a gain that rests on one laboratory's series, with only 5 of 14 large calculated changes measured at half their size or more. One more measured contact gave no result, as its relaxation didn't settle. A later comparison, with one spectrum each of MoSSe, WSSe, PtTe₂, phosphorene, arsenene and PbI₂ (such as that of Sakano et al.), was worse: their hole barriers were 0.38 eV off (0.73 for phosphorene), and a change of channel 0.41 eV, against 0.73 for predicting none. Beyond those, only the dichalcogenides of Mo and W, PtSe₂, InSe and GaSe were compared. The other properties, the metallic compounds and most of the other contacts weren't.", "properties": {"electron barrier": {"bar": "missed, with an error of 0.23 eV in a change of contact in spectra, against 0.20 for predicting no change, though it met the bar in devices and, over all the spectra, for a change of channel", "least_change_taken_as_resolved": "0.45 eV"}, "hole barrier": {"bar": "missed, with an error of 0.23 eV in a change of contact in spectra, against 0.20 for predicting no change, though it met the bar in devices and, over all the spectra, for a change of channel", "least_change_taken_as_resolved": "0.45 eV"}}, "failed": {"a barrier's change between two contacts, against spectra": "an error in a change of 0.23 eV, against a bar of 0.40 and 0.20 for predicting no change, though it beat that against devices"}}, "no_result": "The atoms were still rearranging after 58 steps of relaxation.", "run_times": ["starting structure from the learned potential PET-MAD, 2 runs (70 to 80 atoms): 98 to 108 s each on 16 vCPUs (AMD EPYC).", "r²SCAN+rVV10 relaxation in our DFT code, 6 runs (70 to 80 atoms): 3,097 to 4,959 s each on 60 vCPUs (AMD EPYC)."]}